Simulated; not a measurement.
{"formula": "MgV2Ir3", "space_group": "P4/mmm", "property": "altermagnetism and spin splitting", "method": {"name": "r²SCAN", "program": "dft", "known_error": "Its classing of a given order agreed with a second analysis for all 137 antiferromagnets in our tests, so it is as sure as the calculated order and structure."}, "notes": ["The values leave out spin–orbit coupling.", "The remaining notes are on the crystal's structure and ground state.", "r²SCAN can give a metal moments that are too large, or that the real one lacks, and can choose the wrong order."], "structure": {"cell": {"a": 2.839, "c": 10.571}, "sites": [["Mg", "1a", 0, 0, 0], ["V", "2g", 0, 0, 0.3314], ["Ir", "1d", 0.5, 0.5, 0.5], ["Ir", "2h", 0.5, 0.5, 0.181]], "relaxed_in": "r²SCAN", "starting_structure": "a calculated one from the Alexandria database"}, "values": {"is_altermagnet": false, "largest_spin_moment_within_a_sphere_μB": 0.81}, "ground_state": {"method": "r²SCAN", "program": "dft", "energy_above_hull_meV_per_atom": 22, "magnetic_order": "antiferromagnetic"}, "notes_on_the_results": {"notes": ["In the calculated order, spins are parallel out to 6.70 Å, and opposed in all of the V–V pairs at 7.01 Å and in none at 7.28 Å. The real crystal's pattern can be another.", "It isn't an altermagnet, since a translation takes one spin's atoms to the other's, which makes the two spins' bands the same at every k-point. None of the orders that were searched is one."]}}